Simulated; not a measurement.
{"formula": "KNaCmF6", "space_group": "P-3", "property": "relaxed structure and formation energy", "method": {"name": "r²SCAN", "program": "dft", "known_error": "On compounds of Pa to Cm in our tests, with or without rVV10, it missed over 50 measured formation enthalpies by 0.07 to 0.08 eV per atom and 147 volumes by 2.2% on average."}, "notes": ["DFT took every step of the relaxation. No distortion of lower symmetry was looked for, except any that an order of spins or orbitals brings, so the crystal may be unstable against one.", "The values with spin–orbit coupling rest on a further run, with no atom moved and the spins started along c. All the others leave it out. With Pa to Cm we haven't tested the coupling's effect on the formation energy against measurement, and it can differ much between functionals and between programs.", "The hull is built from a list of measured and predicted phases of these elements, in the same method. Most of those were relaxed by a learned potential and then loosely by DFT, which in a few left the potential's cell as it was.", "In our tests the cohesive energies of Th to Cm missed by up to 1 eV per atom.", "The density takes Cm's mass number as 247.", "A label such as F1 counts that element's sites, in the structure's order.", "Our list of phases has no other structure of this formula, so none was compared.", "Nearly all the compounds of Cm from which the hull is built are copies of like elements' compounds, so a missing competing phase is likelier than usual.", "A partly filled 5f shell has several states in r²SCAN, and a calculation can end in one that is up to 0.1 eV per atom above the lowest, with another gap and another ranking of the magnetic orders.", "The moments on curium are the spins alone, without the orbital moment, which opposes the spin and is usually as large or larger. The real moments on curium, and their order, may be quite different, or they may vanish.", "Curium has no stable isotope, so this crystal is radioactive.", "r²SCAN can choose the wrong magnetic order, or give one to a crystal that really has none."], "caution": "Some of these results are doubtful; see the notes after them.", "values": {"formation_energy_eV_per_atom": -3.323, "energy_above_hull_meV_per_atom": 13, "cohesive_energy_eV_per_atom": 4.54, "band_gap_eV": 0.26, "gap_is_direct": false, "least_direct_gap_eV": 0.35, "density_g_per_cm3": 5.53, "volume_Å3_per_atom": 14.11, "magnetic_order": "ferromagnetic", "kind_of_order_is_decided_in_this_method": false, "net_moment_μB_per_formula_unit": 6.0, "formation_energy_with_spin_orbit_eV_per_atom": -3.357, "band_gap_with_spin_orbit_eV": 0.27, "dimensions_of_bonding": 3, "is_polar": false, "nearest_neighbours_Å": {"Cm–F": 2.2, "Na–F": 2.25, "K–F": 2.61}, "neighbours": {"K": "9 F (3 at 2.61, 3 at 2.78 and 3 at 2.80 Å)", "Na": "6 F (3 at 2.25 and 3 at 2.38 Å)", "Cm": "9 F (3 at 2.20, 3 at 2.34 and 3 at 2.41 Å) [CmF₉ tricapped trigonal prism]", "F1": "2 Cm at 2.34 and 2.41 Å, 1 Na at 2.38 Å and 1 K at 2.80 Å", "F2": "1 Cm at 2.20 Å, 1 Na at 2.25 Å and 2 K at 2.61 and 2.78 Å"}, "shortest_distances_of_other_pairs_Å": {"Na–Na": 3.32, "Na–Cm": 3.63, "K–Cm": 3.75, "K–Na": 3.8, "K–K": 3.97}, "lowest_mixture_of_other_formulas": [{"formula": "K2CmF6", "space_group": "Immm", "share_of_atoms": 0.5, "formation_energy_eV_per_atom": -3.376, "structure_is_by_analogy": true}, {"formula": "Na2CmF6", "space_group": "P-3", "share_of_atoms": 0.5, "formation_energy_eV_per_atom": -3.296, "structure_is_by_analogy": true}], "energy_above_that_mixture_meV_per_atom": 13}, "structure": {"cell": {"a": 6.177, "c": 7.683}, "sites": [["K", "2d", "1/3", "2/3", 0.1131], ["Na", "2c", 0, 0, 0.2836], ["Cm", "2d", "1/3", "2/3", 0.6255], ["F", "6g", 0.0665, 0.3842, 0.4031], ["F", "6g", 0.1026, 0.3811, 0.8186]], "relaxed_in": "r²SCAN", "before_relaxation": {"source": "a guess, made by putting other elements into another crystal's structure, with its cell estimated from like compounds, by learned potentials and a fit to DFT's volumes", "space_group": "P-3", "cell": {"a": 6.151, "c": 7.74}, "sites": [["K", "2d", "1/3", "2/3", 0.112], ["Na", "2c", 0, 0, 0.2789], ["Cm", "2d", "1/3", "2/3", 0.6226], ["F", "6g", 0.0765, 0.3898, 0.4033], ["F", "6g", 0.1118, 0.3832, 0.821]]}}, "notes_on_the_results": {"notes": ["Through its 6 F, Na shares edges with 3 Cm, and corners with 3 Cm. Through its 9 F, Cm shares edges with 3 Na and 3 Cm, and corners with 3 Na. That count leaves out K.", "The formation energy is relative to bcc K, bcc Na, antiferromagnetic distorted double hcp Cm and F₂ molecules.", "The relaxed crystal is itself among the listed phases, one built by analogy with a form of KNaThF₆.", "The magnetic order is undecided, since the lowest states are too close to rank with confidence.", "The band gap is indirect, from a point near k = (0.67, −0.33, 0.23) to A. Both edges of the gap belong to the majority spin. The least direct gap within one spin lies at A. r²SCAN puts the filled 5f levels of curium too high and the empty ones too low, so the real gap may be much wider than r²SCAN's, as it was by 1.5 to 2 eV in our tests of three dioxides. Here k is in the reciprocal axes of the conventional cell.", "Spin–orbit coupling changes the gap by at most a third, and on average narrows the direct gaps by under a third of the least one, so the bands are taken not to be inverted by it."]}, "run_times": {"relaxation_and_ground_state": ["r²SCAN single point, 3 runs (18 atoms, spin-polarised): from 35 s to 55 s (both of those: 4×4×4 k-mesh, light settings) on 4 vCPUs (Intel Xeon), summing to 2.2 min.", "r²SCAN single point, 9 runs (spin-polarised): from 7 s (36 atoms, 32 k-points, light settings) to 85 s (72 atoms, 16 k-points, light settings) on 16 vCPUs, summing to 5.0 min.", "r²SCAN relaxation (18 atoms, 81 k-points, spin-polarised, 7 steps): 73 s on 16 vCPUs (Intel Xeon).", "r²SCAN single point with band energies, 3 runs (18 atoms, spin-polarised): from 27 s (4×4×4 k-mesh, bands at 14 k-points) to 54 s (144 k-points, bands at 106 k-points) on 16 vCPUs (Intel Xeon), summing to 2.1 min.", "r²SCAN+SOC single point with band energies, 2 runs (18 atoms, 4×4×4 k-mesh): 1.9 min (bands at 14 k-points) and 5.7 min (with a search for the band edges over many further k-points) on 16 vCPUs (Intel Xeon).", "Together these used 4.4 vCPU-hours."]}}